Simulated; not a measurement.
{"formula": "WCl6", "space_group": "R-3", "property": "Bader charges", "method": {"name": "r²SCAN+rVV10, with Bader's analysis of the density", "program": "our DFT code", "known_error": "In our tests on over 100 crystals, our DFT code's and VASP's mean charges of an element differed by 0.01 e in the median, and by about 0.3 e at most, in perchlorates, where our DFT code's match a calculation with all the electrons."}, "notes": ["A Bader charge is not an oxidation state: in a salt it's usually smaller, and in an alloy it also counts how the atoms share the space.", "Our own script averages the atoms' charges, and gives any maximum of the density on a bond between two like atoms of a non-metal or metalloid to those atoms.", "The values leave out spin–orbit coupling."], "caution": "The crystal's structure or ground state is in some doubt; see the notes after the results.", "structure": {"cell": {"a": 6.054, "c": 16.627}, "sites": [["W", "3a", 0, 0, 0], ["Cl", "18f", 0.0042, 0.3112, 0.0796]], "relaxed_in": "r²SCAN+rVV10", "starting_structure": "a measured one from the Crystallography Open Database"}, "values": {"mean_charges_e": {"W": 2.51, "Cl": -0.42}, "mean_basin_volumes_Å3": {"W": 10.8, "Cl": 27.5}}, "ground_state": {"method": "r²SCAN+rVV10", "program": "our DFT code", "energy_above_hull_meV_per_atom": 0, "magnetic_order": "none"}, "notes_on_the_results": {"notes": ["The remaining notes are on the crystal's structure and ground state.", "In our tests on crystals of molecules, so narrow a gap in r²SCAN+rVV10 was typically 25 to 40% narrower than HSE06's."]}, "run_times": {"this_property": ["Our DFT code, r²SCAN+rVV10 single point with Bader charges (7 atoms, 6×6×6 k-mesh): 13 s on 4 vCPUs (AMD EPYC)."]}}